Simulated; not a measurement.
{"formula": "NbIrZn", "space_group": "Cmcm", "property": "Mössbauer parameters", "of": {"nucleus": "193Ir"}, "method": {"name": "r²SCAN", "program": "dft", "known_error": "These runs use's own PAW data, which differ from the ground state's."}, "notes": ["Spin–orbit coupling is left out, which can move the gradients at and beside Ir. In our tests it moved some heavy elements' by next to nothing, and Bi's in Bi₂Se₃ by over half.", "Where the asymmetry is near 1, the signs and Vzz's axis say little."], "structure": {"cell": {"a": 4.245, "b": 8.701, "c": 5.113}, "sites": [["Nb", "4c", 0, 0.2898, 0.25], ["Ir", "4c", 0, 0.6116, 0.25], ["Zn", "4a", 0, 0, 0]], "relaxed_in": "r²SCAN", "starting_structure": "a calculated one from the Alexandria database"}, "values": {"sites": {"Ir": {"isomer_shift_mm_per_s": 1.66, "quadrupole_splitting_mm_per_s": -1.8, "Vzz_1e21_V_per_m2": -10.2, "asymmetry": 0.95, "Vzz_axis": "along a"}}}, "ground_state": {"method": "r²SCAN", "program": "dft", "energy_above_hull_meV_per_atom": 0, "magnetic_order": "none"}, "notes_on_the_results": {"notes": ["The parameters are for atoms at rest. Velocities are for the γ ray of 73 keV. The splitting has the sign of eQVzz, for the ground level's tabulated quadrupole moment Q of +751 mb (Stone, IAEA, INDC(NDS)-0833, 2021).", "By Löwdin's projections in the DFT code, Ir's d orbitals hold 8.03 electrons, and dxy + dx²−y² − (dxz + dyz)/2 − dz² is −0.02, with z along the axis of Vzz. These counts move charge from anions to cations, so they compare only between sites with like neighbours, and to about 0.03 electron. A positive imbalance makes Vzz more positive, but uneven p orbitals, which aren't counted, often outweigh it.", "The isomer shift is against Ir metal, from the density at the nucleus by a straight line that is fitted to the measured shifts of 7 sites. So few sites make the known error itself unsure, and five of them are complex ions, which we calculated in salts of our own choice."]}, "run_times": {"this_property": ["r²SCAN single point with electric field gradients (6 atoms, 4,320 k-points): 40 s on 4 vCPUs (Intel Xeon).", "r²SCAN single point with electric field gradients on a coarser k-mesh as a check (6 atoms, 2,160 k-points): 35 s on 4 vCPUs (Intel Xeon).", "r²SCAN single point (6 atoms, 960 k-points): 22 s on 4 vCPUs (AMD EPYC).", "Together these used 6.5 vCPU-minutes."]}}